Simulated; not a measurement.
{"formula": "Ca3Pt2", "space_group": "P-3m1", "property": "Bader charges", "method": {"name": "r²SCAN, with Bader's analysis of the density", "program": "our DFT code", "known_error": "In our tests on over 100 crystals, our DFT code's and VASP's mean charges of an element differed by 0.01 e in the median, and by about 0.3 e at most, in perchlorates, where our DFT code's match a calculation with all the electrons."}, "notes": ["A Bader charge is not an oxidation state: in a salt it's usually smaller, and in an alloy it also counts how the atoms share the space.", "Our own script averages the atoms' charges, and gives any maximum of the density on a bond between two like atoms of a non-metal or metalloid to those atoms.", "Electrons between the atoms, as in an electride, count as an atom's unless the density has a maximum there.", "The values leave out spin–orbit coupling."], "caution": "The crystal's structure or ground state is in some doubt; see the notes after the results.", "structure": {"cell": {"a": 4.898, "c": 6.015}, "sites": [["Ca", "1a", 0, 0, 0], ["Ca", "2d", "1/3", "2/3", 0.3337], ["Pt", "2d", "1/3", "2/3", 0.8356]], "relaxed_in": "r²SCAN", "starting_structure": "a calculated one from the Alexandria database"}, "values": {"mean_charges_e": {"Ca": 1.32, "Pt": -1.98}, "mean_basin_volumes_Å3": {"Ca": 15.0, "Pt": 40.0}}, "ground_state": {"method": "r²SCAN", "program": "our DFT code", "energy_above_hull_meV_per_atom": 41, "magnetic_order": "none"}, "notes_on_the_results": {"notes": ["The remaining notes are on the crystal's structure and ground state.", "The crystal lies 41 meV per atom above another structure of this formula, one from the Materials Project in space group R-3."]}, "run_times": {"this_property": ["Our DFT code, r²SCAN single point with Bader charges (5 atoms, 800 k-points): 11 s on 4 vCPUs (AMD EPYC)."]}}